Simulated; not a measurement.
{"material": "amorphous As₄₁Te₅₉", "nominal_atomic_percent": {"As": 41.0, "Te": 59.0}, "how_its_cells_were_made": "A learned potential (a NEP) cooled 6 melts of about 100 atoms (starting temperature 1200 K) at 0.7 K/ps, under 0.3 GPa, and another, PET-MAD, annealed them. VASP, in r²SCAN+rVV10 without spin, then relaxed each glass's atoms and volume at 0 K. The melts were cooled under a load, which was chosen to bring six trial glasses near their measured densities. So fast a quench leaves more disorder than a real glass has, and the composition may really crystallise or unmix.", "cells": 6, "density": {"method": "The volume that VASP's r²SCAN+rVV10 gave after the learned potential's quench.", "known_error": "It was about 4% under the measured density in 32 chalcogenide glasses and films.", "g_per_cm3": 5.38}, "thermal_conductivity": {"method": "Calculated by the harmonic theory of Allen and Feldman, in r²SCAN+rVV10 without spin, by our plane-wave PAW DFT code. That relaxed each cell's atoms again at its volume, to 0.003 eV/Å, and found its force constants by perturbation theory, at 300 eV and Γ. They were interpolated to 4×4×4 wavevectors, with the long-ranged forces of the Born charges. Those forces are left out in cells 1, 3, 4 and 6, and the levels there are smeared by 0.05 eV. A mode's diffusivity sums its couplings to the others by the heat flux, and we gave that sum's delta function a Gaussian's standard deviation of 0.29 to 0.3 meV, which is four spacings of the lower half of the modes. The modes have Bose–Einstein statistics, and the structure is frozen at every temperature. Anharmonicity, the long free paths of sound waves, any electrons' heat and a film's interfaces are left out.", "known_error": "It usually reads low, and it failed its check on changes. For about 35 chalcogenide glasses and films at room temperature, it gave a median of about 0.75 of the measured value, and 0.6 to 1.15 for eight in ten. Most bulk selenides read about 0.7, as did Ge₂Sb₂Te₅, the best-measured film, while one laboratory's films and two Te-rich glasses mostly read high. It followed the changes among bulk Ge–Ga–Se glasses, but among like tellurides it did worse than assuming none. Other temperatures are unchecked, and many such glasses soften or crystallise below 600 K.", "numerical_tests": "In tests on about ten chalcogenide cells, another k-point moved the value at 300 K by up to 4%, and the recommended 500 eV by about 1% at most. Leaving out the Born charges' forces lowered it by 2 to 6%. VASP's force constants, with our own sum, gave 7% more in one cell. Twice the atoms moved GeSe₂'s by −1 ± 3%.", "cautions": ["Some of these results are doubtful; see the notes after them."], "at_300_k_w_per_m_k": 0.129, "its_standard_error_over_the_cells": 0.001, "by_cell_at_300_k_w_per_m_k": {"1": 0.129, "2": 0.13, "3": 0.122, "4": 0.131, "5": 0.131, "6": 0.131}, "thermal_diffusivity_at_300_k_mm2_per_s": 0.105, "by_temperature_w_per_m_k": {"100 K": 0.122, "150 K": 0.126, "200 K": 0.128, "250 K": 0.129, "300 K": 0.129, "400 K": 0.129, "500 K": 0.13, "600 K": 0.13}, "notes_on_the_results": {"cautions": ["In cell 1, some interpolated modes away from Γ are imaginary, and are left out.", "Cell 3: Its response to a field was very uneven, or off by over 10% by the program's estimate, so it was run again without the field.", "Cell 6: Its response to a field was very uneven, or off by over 10% by the program's estimate, so it was run again without the field."]}}, "minimum_thermal_conductivity": {"method": "Cahill and Pohl's formula, for comparison, with the speeds of sound from Voigt's averages of VASP's r²SCAN+rVV10 elastic constants. For those a learned potential proposed how the ions follow a strain.", "known_error": "It reads high. For about 35 chalcogenides, the value at 300 K was a median 1.3 times the measured one, and 1.1 to 2.1 for eight in ten. Such cells' Young's moduli average about 14% under the measured ones, so the speeds are probably a little low.", "longitudinal_and_transverse_speeds_km_per_s": [2.22, 1.19], "at_300_k_w_per_m_k": 0.25, "at_high_temperature_w_per_m_k": 0.25}, "thermodynamics": {"method": "Our harmonic sums over the same r²SCAN+rVV10 modes of our DFT code, at constant volume.", "known_error": "They weren't checked against measurements. They leave out anharmonicity, expansion, the glass transition and the configurational entropy.", "heat_capacity_j_per_g_k": {"100 K": 0.185, "150 K": 0.209, "200 K": 0.219, "250 K": 0.225, "300 K": 0.228, "400 K": 0.231, "500 K": 0.233, "600 K": 0.233}, "vibrational_entropy_at_300_k_j_per_k_and_mole_of_atoms": 47.0, "zero_point_energy_mev_per_atom": 20.7}, "vibrations": {"method": "Our sums over the same harmonic r²SCAN+rVV10 modes and Allen–Feldman diffusivities of our DFT code, with the cells pooled. A participation ratio is 1 where all atoms share a mode's energy equally.", "known_error": "They weren't checked against measurements. In four cells of various glasses, VASP's wavenumbers agreed within about 5 cm⁻¹ (root mean square). So small a cell describes the lowest band poorly, and overstates a localised mode's participation ratio.", "columns": ["per cent of the modes", "their mean diffusivity in mm²/s", "per cent of the conductivity at 300 K", "their mean participation ratio at Γ", "per cent of the infrared intensity at Γ, by the Born charges of cells 2 and 5"], "by_wavenumber_per_cm": {"0 to 20": [3.7, 0.414, 15.1, 0.37, 1.2], "20 to 40": [12.2, 0.258, 30.8, 0.44, 4.6], "40 to 60": [14.6, 0.17, 24.3, 0.43, 9.6], "60 to 80": [13.9, 0.118, 16.0, 0.41, 12.6], "80 to 100": [9.8, 0.07, 6.6, 0.33, 8.4], "100 to 120": [6.2, 0.035, 2.1, 0.18, 7.3], "120 to 140": [3.7, 0.018, 0.6, 0.1, 9.1], "140 to 160": [4.5, 0.016, 0.7, 0.08, 12.5], "160 to 180": [7.6, 0.018, 1.2, 0.11, 12.8], "180 to 200": [9.4, 0.017, 1.4, 0.13, 10.8], "200 to 220": [7.5, 0.013, 0.9, 0.1, 6.5], "220 to 240": [4.7, 0.006, 0.2, 0.06, 3.4], "240 to 260": [2.2, 0.003, 0.0, 0.04, 1.2], "260 to 280": [0.1, 0.0, 0.0, 0.02, 0.0]}}, "run_times": ["r²SCAN+rVV10 relaxation, perturbation theory and Allen–Feldman sums in our DFT code, 4 runs (98 to 102 atoms): 970 to 3,554 s each on 16 vCPUs (AMD EPYC).", "r²SCAN+rVV10 relaxation, perturbation theory with a field and Allen–Feldman sums in our DFT code, 4 runs (98 to 102 atoms): 1,150 to 3,349 s each on 16 vCPUs (AMD EPYC)."]}